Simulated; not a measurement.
{"formula": "Cu4CoGe2S7", "space_group": "C2", "property": "orbital make-up of the electronic states", "method": {"name": "r²SCAN, with Löwdin's projections of the states", "program": "our DFT code", "known_error": "In our tests on 61 crystals, our DFT code and VASP agreed within 0.05 eV on a centre and 1 point on a share nine times in ten, but another choice of orbitals often changes a share by 10 to 60% of itself, and typically moves a centre by 0.1 eV, or by 0.3 for an early metal's d and 0.7 for a metal's p."}, "notes": ["Our DFT code projects the states on free atoms' orbitals, made orthogonal by Löwdin's method, and our own script averages over energy, so counts and shares are approximate.", "A shell's centre is the mean energy of the middle 80% of its filled states, over all its element's atoms, and its marks are the means around their 10% and 90% points. Its count includes its share of the bonds, so a formally empty shell has one too.", "Energies are from the valence-band top, and states are counted down to −12 eV, or −17 for Ge 4s, Ge 4p and S 3p. A shell may have gaps between its marks, so its centre is a mean and needn't be a level. Weight in a distant band can pull a mark far out, and the centre too.", "The shares of the highest filled and the lowest empty state are means over any states that are degenerate with them. Those within 0.3 eV can differ, since a flatter band nearby can outweigh that state.", "The rest of the states lies in shells that aren't named, such as most elements' outer s, or in no orbital, as between the atoms. Most metals' empty p shells aren't projected on, so their neighbours' counts and shares take in part of that weight.", "The remaining notes are on the crystal's structure and ground state.", "r²SCAN can choose the wrong magnetic order, or give one to a crystal that really has none."], "caution": "The crystal's structure or ground state is in some doubt; see the notes after the results.", "values": {"filled_shells": {"Cu 3d": {"electrons_per_atom": 9.7, "centre_eV": -2.13, "lower_mark_eV": -4.3, "upper_mark_eV": -0.9}, "Co 3d": {"electrons_per_atom": 7.5, "centre_eV": -2.88, "lower_mark_eV": -5.2, "upper_mark_eV": -1.0}, "Ge 4s": {"electrons_per_atom": 1.3, "centre_eV": -10.8, "lower_mark_eV": -15.6, "upper_mark_eV": -5.2}, "Ge 4p": {"electrons_per_atom": 2.2, "centre_eV": null, "lower_mark_eV": null, "upper_mark_eV": -2.4}, "S 3p": {"electrons_per_atom": 4.7, "centre_eV": -4.45, "lower_mark_eV": -6.8, "upper_mark_eV": -1.1}}, "shares_within_0.3_eV_of_the_valence_band_top_percent": {"S 3p": 42, "Cu 3d": 41, "Co 3d": 11, "Ge 4p": 1, "the rest": 4}, "shares_within_0.3_eV_of_the_conduction_band_bottom_percent": {"Co 3d": 58, "S 3p": 19, "Cu 3d": 5, "Ge 4s": 4, "Ge 4p": 4, "the rest": 9}, "shares_of_the_highest_filled_state_percent": {"S 3p": 50, "Cu 3d": 42, "Co 3d": 4, "Ge 4p": 1, "the rest": 3}, "shares_of_the_lowest_empty_state_percent": {"Co 3d": 40, "S 3p": 27, "Ge 4s": 13, "Cu 3d": 8, "Ge 4p": 2, "the rest": 10}}, "structure": {"cell": {"a": 11.731, "b": 5.283, "c": 8.289, "beta": 98.02}, "sites": [["Cu", "4c", 0.1423, 0, 0.4335], ["Cu", "4c", 0.2124, 0.5056, 0.1425], ["Co", "2a", 0, 0.0104, 0], ["Ge", "4c", 0.0743, 0.5206, 0.7192], ["S", "2b", 0, 0.2644, 0.5], ["S", "4c", 0.0713, 0.7604, 0.2147], ["S", "4c", 0.1432, 0.2577, 0.9251], ["S", "4c", 0.2166, 0.7507, 0.6452]], "relaxed_in": "r²SCAN", "starting_structure": "a calculated one from the Open Quantum Materials Database"}, "ground_state": {"method": "r²SCAN", "program": "our DFT code", "energy_above_hull_meV_per_atom": 1, "magnetic_order": "antiferromagnetic"}, "notes_on_the_results": {"notes": ["Part of Ge 4p lies far down, among the s bands, which pull its lower mark down to −14.3 eV, and can pull its centre too, which comes out at −7.28 eV, so neither is given as a value.", "The remaining notes are on the crystal's structure and ground state.", "Without a U, the gap in r²SCAN of a compound with moments on an open d shell can be several times too narrow."]}, "run_times": {"this_property": ["Our DFT code, r²SCAN single point with density of states (28 atoms, 6×6×6 k-mesh, 12×12×12 k-mesh for the density of states, spin-polarised): 22 min on 16 vCPUs (AMD EPYC)."]}}